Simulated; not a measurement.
{"defect": "Ga in place of Al", "place": "1.0 Å into the amorphous Al₂O₃ from interface 2, amorphous InGaZn₄O₇ over amorphous Al₂O₃", "stack": "amorphous Al₂O₃ on amorphous InGaZn₄O₇", "series": ["Ga on the Al site of amorphous Al₂O₃ in a stack of amorphous Al₂O₃ on amorphous InGaZn₄O₇, by its depth at interface 2, amorphous InGaZn₄O₇ over amorphous Al₂O₃"], "model": "The clean cell has 273 atoms and is 11.0 × 11.0 Å in the plane. It repeats 14 Å of amorphous InGaZn₄O₇ and 11 Å of amorphous Al₂O₃, with no vacuum. The periodic stack has 14 Å of amorphous InGaZn₄O₇ and 11 Å of amorphous Al₂O₃, with two abrupt interfaces and no hydrogen. Both glasses were melted and quenched together, with walls to keep their cations from mixing, on the learned potential NEP89, and then annealed on the learned potential PET-MAD, while a restraint kept the layers from polarising along the normal. This one was chosen from 10 that r²SCAN relaxed, by their energies, gaps, built-in fields and odd coordinations. r²SCAN aged it by keeping whichever of 490 local disturbances lowered it, and relaxed its atoms and its period at a fixed area. The disorder of so small a cell leaves a built-in field of about 0.6 V/nm in the amorphous Al₂O₃, in r²SCAN. It is one model of many possible local structures.", "method": "Plane-wave PAW DFT in our DFT code, with waves that fade out about a cutoff of 510 eV and end at 561, the one k-point (¼, ¼, ¼) and 0.01 eV of Gaussian smearing. The meta-GGA r²SCAN and the screened hybrid HSE06 each relaxed all the atoms, at a fixed lattice. The learned potential PET-MAD, which knows no charge, relaxed 44 starts near this site and proposed 10 forms. Rough neutral single points, and then the relaxed states' orbitals, suggested which charges could be stable with the Fermi level between about -0.2 and 4.1 eV on HSE06's scale below. No charge past ±4 was tried, nor past ±2 in a cell that differs from the clean one only by an O atom or an added H. r²SCAN relaxed the likeliest forms, and some that were built by rule, with the charge 0 or −1. In each charge that it held, it also relaxed any new form among the lowest two that another learned potential found from those forms and 32 or more distortions. That search had two rounds, whose starts and forms are counted together, repeats included. The second had more and other distortions, and handed up to twice as many forms to r²SCAN. HSE06 relaxed the lowest of them and further starts, with the charge 0 or −1. Each charge's lowest state was then solved again, in every functional, with a free spin and a search for lower electronic states. A charge counts only if it stays at the defect. Its periodic images are removed by this study's own solution of Komsa and Pasquarello's model, with a Gaussian charge and a fitted dipole between layers of calculated permittivity, lined up at the far atoms. As a check, HSE06 relaxed each state again in a cell of twice the area, without that search. A layer's band edges are calculated apart, in the same functional on a k-mesh, and lined up by the potential at its inner atoms. They are the bulk material's, and lack a thin layer's confinement, though a monolayer's are those of the lone sheet. A crystal's have r²SCAN's shift from spin–orbit coupling, which nothing else has, and a glass's lie in the tails of its bands. No energy has vibrations or temperature.", "known_errors": "Against 10 measured levels of dangling bonds at Si and SiC under SiO₂, HSE06 was 0.58 eV off on average (28% of the gap). That failed our check, as it did no better between like cases than predicting no change. On Si its +1/0 levels were on average 0.31 eV too low (28%), and its 0/−1 levels 0.13 eV too high (12%). On SiC those of a C adatom over a second-layer C, which may not be the measured centre, were 2.01 eV too high (62%). Against 46 measured levels of main-group defects in bulk crystals, placed in the middle of such stacks' channels, HSE06 gave a value for 43, and was 0.13 eV off on average (7% of the gap). That missed our marks, but beat predicting no change between like cases. Against 24 measured levels of transition metals placed likewise, HSE06 was 0.18 eV off on average (13% of the gap). That passed our check. Against 9 measured levels in insulators, which are less surely assigned, HSE06 gave a value for 7, and was 0.54 eV off on average (8% of the insulator's calculated gap), mostly too low. That missed our marks, but beat predicting no change between like cases. Against 36 measured valence offsets at insulators, HSE06 was 0.73 eV off on average (36% of their size), mostly too low. That missed our marks, but beat predicting no change between like cases. HSE06's isotropic hyperfine couplings were a median of 22% from 9 measured ones. That missed our marks, but beat predicting no change between like cases. A 4×4 k-mesh moved r²SCAN's formation energies of seven defects by up to 0.03 eV (about 1%) in a stack on Si that is 12 Å wide, and a Si vacancy's by 0.18 eV (about 5%) in one of 11 Å. The search for forms had one round unless the method says two, and it can miss a lower one, above all in a glass. After one round, a harder search put some charge over 0.1 eV lower in r²SCAN in 18 of 70 random defects, by 0.55 eV on average (19% of those formation energies) and up to 1.3. After two, a third round did so in 8 of 50 others, by 0.47 eV on average (23% of those formation energies) and up to 1.0. A state with fewer than two unpaired electrons had our DFT code's light search for lower electronic states, and its standard one lowered none of 180 such states. In 139 defects, VASP's r²SCAN levels on the same structures differed by 0.02 eV on average (0.8% of the first layer's HSE06 gap).", "notes": ["None of the other charges that were tried gave HSE06 a deep level in that range. This cell can't show a shallow level.", "The defect may have further levels in its own layer's wider gap, since a charge whose orbital lies in the bands of amorphous InGaZn₄O₇ can't be kept on it here."], "conventions": "Edges, levels and orbitals count from each functional's own valence edge of amorphous InGaZn₄O₇, where that layer comes nearest to the defect. A formation energy has the Fermi level there, and exchanges atoms with α-Ga and fcc Al. A solid element has its r²SCAN structure, a dense k-mesh, and no spin unless it's Cr, Mn, Fe, Co or Ni. A hybrid's energy for a metal is a doubtful zero, as the program often warned there of an unstable state, and its search lowered Co and Ni by 0.1 to 0.3 eV an atom. Atoms keep their numbers in the clean stack. The near atoms' places count from the defect's centre, with z across the layers. Each is at its periodic image nearest that, so a bond may cross the cell's edge. An IAO charge is an atom's charge in our DFT code's intrinsic atomic orbitals.", "the_site_in_the_clean_stack_in_HSE06": {"atoms": [{"atom": "Al177", "bonds_angstrom": ["O 1.774", "O 1.814", "O 1.822", "O 1.887", "O 2.000"], "iao_charge": 1.27}]}, "band_edges_eV": {"HSE06": {"amorphous InGaZn₄O₇": {"valence": 0.0, "conduction": 2.47}, "amorphous Al₂O₃": {"valence": -0.05, "conduction": 5.39}}, "HISS": {"amorphous InGaZn₄O₇": {"valence": 0.0, "conduction": 3.4}, "amorphous Al₂O₃": {"valence": -0.14, "conduction": 6.37}}, "TASK": {"amorphous InGaZn₄O₇": {"valence": 0.0, "conduction": 2.25}, "amorphous Al₂O₃": {"valence": -0.23, "conduction": 5.88}}, "r²SCAN": {"amorphous InGaZn₄O₇": {"valence": 0.0, "conduction": 1.32}, "amorphous Al₂O₃": {"valence": -0.09, "conduction": 4.28}}}, "lowest held charges as the Fermi level rises through the gap of amorphous InGaZn₄O₇": {"HSE06": ["0"], "HISS": ["0"], "TASK": ["0"], "r²SCAN": ["0"]}, "charge_states": [{"charge": "0", "formation_energy_eV": {"HSE06": 2.93, "HISS": 3.11, "r²SCAN": 2.97}, "in_HSE06": {"net_spin_moment_mu_B": 0, "atoms": [{"atom": "Ga274", "bonds_angstrom": {"O132": 1.839, "O240": 1.882, "O254": 1.885, "O84": 1.962, "O267": 2.084}, "iao_charge": 1.1}], "new_bonds_angstrom": {"O84–Ga274": 1.96, "O132–Ga274": 1.84, "O240–Ga274": 1.88, "O254–Ga274": 1.88, "O267–Ga274": 2.08}, "largest_move_of_a_host_atom_angstrom": {"within 5 Å": 0.1, "beyond": 0.04}, "included_correction_for_periodic_images_eV": 0.0, "near_atoms_angstrom": {"Ga274": [0.0, 0.0, 0.0], "O132": [1.3, 1.1, -0.7], "O240": [0.88, -1.16, 1.2], "O254": [-0.11, -0.96, -1.62], "O84": [-0.79, 0.82, 1.6], "O267": [-2.02, -0.04, -0.49], "Al154": [-1.76, -1.68, -1.49], "Al150": [0.7, 1.6, -2.36], "Zn26": [-2.63, -0.27, 1.34], "O238": [-0.88, 2.41, -1.58], "In17": [0.02, -0.46, 3.1], "Al165": [1.31, -1.6, -2.39], "Al173": [2.92, 0.4, -1.2], "Ga1": [-1.1, 2.6, 1.47], "O135": [-1.17, -3.01, -0.36], "O107": [2.7, -1.41, -1.29], "Zn39": [2.84, -0.99, 1.42]}}, "change of HSE06's formation energy in a cell of twice the area, eV": 0.0, "higher_forms_without_the_electronic_search": {"HSE06": [{"eV_higher": 0.13, "net_spin_moment_mu_B": 0, "new_bonds_angstrom": {"Zn43–O235": 2.25, "O84–Ga274": 1.89, "O132–Ga274": 1.8, "Al178–O267": 1.97, "Al195–O231": 2.04, "O240–Ga274": 1.82, "O254–Ga274": 1.84}, "broken_bonds_angstrom": {"Zn43–O89": 2.86, "Al178–O231": 2.86}}], "r²SCAN": [{"eV_higher": 0.17, "net_spin_moment_mu_B": 0, "new_bonds_angstrom": {"Zn43–O235": 2.27, "O84–Ga274": 1.89, "O132–Ga274": 1.81, "Al178–O267": 1.98, "Al195–O231": 2.03, "O240–Ga274": 1.83, "O254–Ga274": 1.84}, "broken_bonds_angstrom": {"Zn43–O89": 2.82, "Al178–O231": 2.87}}, {"eV_higher": 0.34, "net_spin_moment_mu_B": 0, "new_bonds_angstrom": {"O84–Ga274": 1.94, "O132–Ga274": 1.88, "Al150–O254": 1.95, "Al169–O204": 1.96, "O240–Ga274": 1.85, "O254–Ga274": 2.09, "O267–Ga274": 2.01}, "broken_bonds_angstrom": {"Al150–O204": 3.55, "Al165–O201": 2.39}}]}}], "to_add_to_HSE06's_formation_energies_eV": {"with Al from amorphous Al₂O₃ that is in equilibrium with the element O": -7.49}, "charges_tried_and_not_held": {"HSE06": {"−1": "an electron lay in the stack's own empty states, wholly or in part"}, "r²SCAN": {"−1": "an electron lay in the stack's own empty states, wholly or in part"}}, "agreement_of_the_functionals": {"formation_energies_of_one_sign": "1 of 1"}, "run_times": ["r²SCAN relaxation in our DFT code, 8 runs (273 atoms): 41 to 323 s each on 16 vCPUs (AMD EPYC, AMD EPYC 9755, Intel Xeon).", "search of the defect's forms with the learned potential PET-MAD, 2 runs (273 atoms): 213 to 327 s each on 16 vCPUs (AMD EPYC, Intel Xeon).", "r²SCAN single point with a search for lower states in our DFT code, 2 runs (273 atoms): 156 to 321 s each on 16 vCPUs (AMD EPYC, Intel Xeon).", "r²SCAN rough single points on the proposed forms in our DFT code, 4 runs (273 atoms): 38 to 236 s each on 16 vCPUs (Intel Xeon).", "relaxations with a learned potential, and not DFT, 2 runs (273 atoms): 5 to 16 s each on one shared H100.", "HSE06 relaxation in our DFT code, 3 runs (273 atoms): 400 to 1,051 s each on 16 vCPUs (AMD EPYC, Intel Xeon).", "HSE06 single point with a search for lower states in our DFT code, 2 runs (273 atoms): 607 to 786 s each on 32 vCPUs (AMD EPYC).", "HSE06 relaxation in our DFT code (273 atoms): 910 s on 32 vCPUs (Intel Xeon).", "HISS single point with a search for lower states in our DFT code, 2 runs (273 atoms): 625 to 1,410 s each on 32 vCPUs (AMD EPYC, Intel Xeon).", "TASK single point with a search for lower states in our DFT code, 2 runs (273 atoms): 135 to 479 s each on 16 vCPUs (AMD EPYC, Intel Xeon).", "HSE06 relaxation in our DFT code (546 atoms): 30 s on one H200.", "HSE06 relaxation in our DFT code (546 atoms): 40 s on one H100."]}